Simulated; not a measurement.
{"formula": "CaPd3Bi3", "space_group": "C2/m", "property": "orbital make-up of the electronic states", "method": {"name": "r²SCAN, with Löwdin's projections of the states", "program": "our DFT code", "known_error": "In our tests on 61 crystals, our DFT code and VASP agreed within 0.05 eV on a centre and 1 point on a share nine times in ten, but another choice of orbitals often changes a share by 10 to 60% of itself, and typically moves a centre by 0.1 eV, or by 0.3 for an early metal's d and 0.7 for a metal's p."}, "notes": ["Our DFT code projects the states on free atoms' orbitals, made orthogonal by Löwdin's method, and our own script averages over energy, so counts and shares are approximate.", "A shell's centre is the mean energy of the middle 80% of its filled states, over all its element's atoms, and its marks are the means around their 10% and 90% points. Its count includes its share of the bonds, so a formally empty shell has one too.", "Energies are from the Fermi level, and states are counted down to −12 eV, or −17 for Bi 6s and Bi 6p. A shell may have gaps between its marks, so its centre is a mean and needn't be a level. Weight in a distant band can pull a mark far out, and the centre too.", "Densities of states are of both spins, and are converged to about 5%, except beside narrow peaks and in dips. Those at the Fermi level are averaged over about 0.1 eV, so beside a steep edge they take in its tail.", "The rest of the states lies in shells that aren't named, such as most elements' outer s, or in no orbital, as between the atoms. Most metals' empty p shells aren't projected on, so their neighbours' counts and shares take in part of that weight.", "The empty d shell of Ca is projected on for the shares, and not for the counts.", "The d shell of Ca is wide enough to take in part of the neighbours' states, so its weight at the Fermi level can be too high.", "These states are calculated without spin–orbit coupling, which would split Bi 6p."], "values": {"filled_shells": {"Pd 4d": {"electrons_per_atom": 9.4, "centre_eV": -2.93, "lower_mark_eV": -4.3, "upper_mark_eV": -1.6}, "Bi 6s": {"electrons_per_atom": 1.8, "centre_eV": -11.03, "lower_mark_eV": -12.4, "upper_mark_eV": -5.2}, "Bi 6p": {"electrons_per_atom": 3.4, "centre_eV": -3.09, "lower_mark_eV": -5.4, "upper_mark_eV": -0.6}}, "states_at_the_fermi_level_per_eV_per_atom": 0.36, "mean_states_per_eV_per_atom_in_ranges_from_the_fermi_level": {"−1.5 to 0 eV": 0.58, "−0.3 to 0 eV": 0.39, "0 to 0.3 eV": 0.34, "0 to 1.5 eV": 0.35}, "shares_at_the_fermi_level_percent": {"Bi 6p": 52, "Pd 4d": 26, "Ca 3d": 7, "Bi 6s": 5, "the rest": 10}, "states_at_the_fermi_level_per_eV_per_atom_of_its_element": {"Ca 3d": 0.19, "Pd 4d": 0.22, "Bi 6s": 0.04, "Bi 6p": 0.44}}, "structure": {"cell": {"a": 9.567, "b": 10.038, "c": 6.929, "beta": 98.84}, "sites": [["Ca", "4i", 0.2296, 0, 0.0334], ["Pd", "4i", 0.4443, 0, 0.7948], ["Pd", "8j", 0.2505, 0.2694, 0.2818], ["Bi", "4g", 0, 0.2578, 0], ["Bi", "4h", 0, 0.3222, 0.5], ["Bi", "4i", 0.1683, 0, 0.5035]], "relaxed_in": "r²SCAN", "starting_structure": "a calculated one from the Alexandria database"}, "ground_state": {"method": "r²SCAN", "program": "our DFT code", "energy_above_hull_meV_per_atom": 85, "magnetic_order": "none"}, "notes_on_the_results": {"notes": ["Within 1.5 eV of the Fermi level the density of states, per eV and atom and averaged over about 0.1 eV, is highest (0.89) at −1.30 eV. Within 1.5 eV of the Fermi level it is lowest (0.26) at +1.00 eV."]}, "run_times": {"this_property": ["Our DFT code, r²SCAN single point with density of states, 2 runs (14 atoms, 5×5×5 k-mesh, 10×10×10 k-mesh for the density of states): 2.4 to 2.5 min each on 16 vCPUs (Intel Xeon).", "Of these, the runs added for the analysis of the shells (methods run: r²SCAN) used 39 vCPU-minutes.", "Of these, the runs added for the analysis of the Fermi level (methods run: r²SCAN) used 39 vCPU-minutes.", "A calculation may also rest on runs that weren't added for it."]}}